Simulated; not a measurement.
{"formula": "MgCuZn", "space_group": "P-4m2", "property": "plasma frequency and Fermi velocity", "method": {"name": "r²SCAN", "program": "The DFT code and BoltzTraP2 26.3.1", "known_error": "In our tests on 28 metals, its plasma frequencies missed the measured ones by 13% in the median and were mostly too high, most of all in the magnets Fe and FeSn, at 1.7 and 2.6 times the measured."}, "notes": ["BoltzTraP2 interpolated the bands from 1810 irreducible k-points. The sums over the Fermi surface are at 300 K, without spin–orbit coupling. The plasma frequency is Drude's, unscreened. All electrons are taken to have one mean free path λ, which isn't calculated. Correlations that make electrons heavier are left out."], "caution": "The crystal's structure or ground state is in some doubt; see the notes after the results.", "values": {"plasma_frequency_eV": 5.55, "rms_fermi_velocity_1e5_m_per_s": 8.42, "resistivity_times_mean_free_path_1e-16_ohm_m2": 14.5, "lowest_plasma_frequency_eV": 5.36, "highest_plasma_frequency_eV": 5.92, "resistivity_times_mean_free_path_along_best_axis_1e-16_ohm_m2": 13.6, "resistivity_times_mean_free_path_along_worst_axis_1e-16_ohm_m2": 15.1}, "structure": {"cell": {"a": 5.029, "c": 7.069}, "sites": [["Mg", "1a", 0, 0, 0], ["Mg", "1c", 0.5, 0.5, 0.5], ["Mg", "2g", 0, 0.5, 0.2675], ["Cu", "4j", 0.247, 0, 0.3764], ["Zn", "4k", 0.2489, 0.5, 0.8689]], "relaxed_in": "r²SCAN", "starting_structure": "a calculated one from the Open Quantum Materials Database"}, "ground_state": {"method": "r²SCAN", "program": "dft", "energy_above_hull_meV_per_atom": 25, "magnetic_order": "none"}, "notes_on_the_results": {"notes": ["The plasma frequency is 5.36 eV in the ab plane and 5.92 along c, with a root mean square of 5.55. On their own k-mesh, these sums have 0.25 states per eV and atom at the Fermi level.", "The resistivity times λ is 15.1 × 10⁻¹⁶ Ω m² in the ab plane and 13.6 along c, with a harmonic mean of 14.5.", "The remaining notes are on the crystal's structure and ground state.", "The crystal lies 25 meV per atom above another structure of this formula, one from the Materials Project in space group Imma."]}, "run_times": {"this_property": ["r²SCAN single point with band energies (12 atoms, 256 k-points, bands at 50 k-points): 42 s on 4 vCPUs (Intel Xeon).", "r²SCAN single point with band energies, 9 runs (12 atoms, 256 k-points): from 20 s (bands at 120 k-points) to 71 s (bands at 905 k-points) on 16 vCPUs, summing to 6.3 min.", "BoltzTraP2, band interpolation and Boltzmann transport, 5 runs (12 atoms, 5 bands): from 11 s (120 irreducible k-points) to 28 s (1,810 irreducible k-points) on 4 vCPUs (AMD EPYC), summing to 76 s.", "Together these used 1.8 vCPU-hours."]}}